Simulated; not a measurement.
{"material": "amorphous Ti₀.₈Ta₀.₂O₂.₁ on Si", "family": "amorphous insulators on silicon, germanium and other cubic channels", "design": {"channel": "Si", "host": "Ti", "guest": "Ta", "share": 0.2, "nitrogen": 0}, "what": "one periodic stack of amorphous Ti₀.₈Ta₀.₂O₂.₁ and Si(001), with two interfaces", "formula": "Ta8Ti32O100Si88", "method": "A stack is periodic, with two abrupt interfaces on Si(001), and has no native oxide, interlayer, hydrogen or fixed charge. The insulator has just enough extra anions to take the electrons of the faces' cut bonds. The insulator was melted and quenched between the faces by the learned potential PET-MAD, with every mass set to 25 u, under restraints that keep the channel whole, its back bonds free of anions, the anions apart and the film unpolarised. Then r²SCAN relaxed it for up to about eight steps at one k-point, with the channel's inner planes held, and lined up the two sides by the potentials at their atoms. The insulator's edges are medians over 6 cells of the glass alone, which PET-MAD quenched and r²SCAN relaxed. They are from PBE0 with 1/ε∞ of exact exchange, in one snapshot of PET-MAD's zero-point and 300 K vibrations. The channel's edges are HSE06's at r²SCAN's lattice, with the valence edge raised as spin–orbit coupling raises r²SCAN's. The code is our DFT code, but for the channel's lattice and spin–orbit shift and the glass's ε∞, which are VASP's.", "check_against_measurements": {"summary": "This method failed its check, against internal photoemission from one group on 12 channels and photoemission from seven groups on silicon. Between channels, a change in the insulator's conduction edge over the channel's valence edge was 0.68 eV off (root mean square), where 0.5 was allowed and predicting no change gives 0.70. A change of insulator was 0.69 eV off for electrons, against 0.64, and 0.87 for holes, against 0.92. Without silica, both were about twice as far off as predicting no change. Against internal photoemission, the conduction edges of insulators other than silica lay 0.5 eV too low on silicon, on average, and 0.5 eV too high on germanium. Barriers for holes were 0.7 eV too high on average, and Al₂O₃'s and HfO₂'s on silicon 0.9 to 2.3 eV too high. Nine of the alloy channels weren't compared, SiGe among them. The channel's gap, which the barrier for electrons subtracts, is unchecked, as are the density, the permittivity and the bonds.", "properties": {}}, "caveats": ["The potential feels no long-range field, and it sets where the ions near the interface end up, and so the interface's dipole. Melting eight pairs again in r²SCAN moved their mean barriers by up to 0.7 eV, and the standard errors leave that out.", "A stack has a gap if r²SCAN gives it over 0.3 eV at its one k-point. The others are averaged in, and the mean is unsound if they are the majority.", "By our own rule, a cell is partly crystallised if its cations' strongest Bragg peak is over half a perfect crystal's. Glassy ones have 0.15 to 0.4 of it, and some lie between.", "The hybrid's gaps of these glasses can miss those of real films by about 2 eV either way. Silica's is 9.9 eV against a measured 8.9 (Afanas'ev and Stesmans, 2000)."], "against_photoemission": "This very pair wasn't compared. In the check's TiO₂ on Si, the barrier for holes is 1.13 eV above one group's measured value. This design may miss by another amount.", "this_stack": {"electron_barrier_ev": 0.25, "hole_barrier_ev": 3.498, "r2scan_gap_at_one_k_point_ev": 0.398}, "mean_of_all_stacks": {"electron_barrier_ev": 0.343, "hole_barrier_ev": 3.406, "percent_with_a_gap": 50.0}, "partly_crystallised": false, "strongest_bragg_peak_of_the_cations": 0.223, "mean_atom_of_the_channel_faces": {"bonds_to_insulator_anions": 2.0, "bonds_to_insulator_cations": 0.0, "bonds_along_the_face": 0.0, "share_with_under_four_bonds": 0.0}, "largest_force_left_ev_angstrom": 0.075, "quench_ps": 13.8, "structure_from_learned_potential": {"lattice_angstrom": [[10.88, 0.0, 0.0], [0.0, 10.88, 0.0], [0.0, 0.0, 31.473]], "sites_fractional": [["Si", 0.0108, 0.0228, 0.4278], ["Si", 0.2273, 0.2214, 0.4329], ["Si", 0.0109, 0.5205, 0.4361], ["Si", 0.2266, 0.7236, 0.4404], ["Si", 0.5191, 0.0378, 0.4358], ["Si", 0.7285, 0.2356, 0.4251], ["Si", 0.5275, 0.5146, 0.4359], ["Si", 0.7297, 0.728, 0.4337], ["Si", 0.1222, 0.3759, 0.3935], ["Si", 0.3748, 0.1263, 0.3883], ["Si", 0.1268, 0.87, 0.3925], ["Si", 0.3744, 0.6233, 0.3955], ["Si", 0.617, 0.3768, 0.386], ["Si", 0.8706, 0.1251, 0.3847], ["Si", 0.6196, 0.8782, 0.3942], ["Si", 0.8727, 0.624, 0.3898], ["Si", 0.0014, 0.2539, 0.346], ["Si", 0.2495, 0.9954, 0.3469], ["Si", 0.9999, 0.7503, 0.347], ["Si", 0.2512, 0.4992, 0.3491], ["Si", 0.495, 0.2503, 0.3443], ["Si", 0.745, 0.9937, 0.346], ["Si", 0.4963, 0.7505, 0.3492], ["Si", 0.7502, 0.4994, 0.3455], ["Si", 0.125, 0.125, 0.3025], ["Si", 0.375, 0.375, 0.3025], ["Si", 0.125, 0.625, 0.3025], ["Si", 0.375, 0.875, 0.3025], ["Si", 0.625, 0.125, 0.3025], ["Si", 0.875, 0.375, 0.3025], ["Si", 0.625, 0.625, 0.3025], ["Si", 0.875, 0.875, 0.3025], ["Si", 0.0, 0.0, 0.2593], ["Si", 0.25, 0.25, 0.2593], ["Si", 0.0, 0.5, 0.2593], ["Si", 0.25, 0.75, 0.2593], ["Si", 0.5, 0.0, 0.2593], ["Si", 0.75, 0.25, 0.2593], ["Si", 0.5, 0.5, 0.2593], ["Si", 0.75, 0.75, 0.2593], ["Si", 0.125, 0.375, 0.216], ["Si", 0.375, 0.125, 0.216], ["Si", 0.125, 0.875, 0.216], ["Si", 0.375, 0.625, 0.216], ["Si", 0.625, 0.375, 0.216], ["Si", 0.875, 0.125, 0.216], ["Si", 0.625, 0.875, 0.216], ["Si", 0.875, 0.625, 0.216], ["Si", 0.0, 0.25, 0.1728], ["Si", 0.25, 0.0, 0.1728], ["Si", 0.0, 0.75, 0.1728], ["Si", 0.25, 0.5, 0.1728], ["Si", 0.5, 0.25, 0.1728], ["Si", 0.75, 0.0, 0.1728], ["Si", 0.5, 0.75, 0.1728], ["Si", 0.75, 0.5, 0.1728], ["Si", 0.125, 0.125, 0.1296], ["Si", 0.375, 0.375, 0.1296], ["Si", 0.125, 0.625, 0.1296], ["Si", 0.375, 0.875, 0.1296], ["Si", 0.625, 0.125, 0.1296], ["Si", 0.875, 0.375, 0.1296], ["Si", 0.625, 0.625, 0.1296], ["Si", 0.875, 0.875, 0.1296], ["Si", 0.0031, 0.9963, 0.0868], ["Si", 0.2494, 0.2485, 0.0865], ["Si", 0.0025, 0.4972, 0.0858], ["Si", 0.2528, 0.748, 0.0843], ["Si", 0.4999, 0.9999, 0.0854], ["Si", 0.7483, 0.2496, 0.0865], ["Si", 0.4933, 0.5043, 0.0867], ["Si", 0.7529, 0.7482, 0.0883], ["Si", 0.1213, 0.3671, 0.0421], ["Si", 0.3725, 0.1241, 0.0423], ["Si", 0.1247, 0.8693, 0.0417], ["Si", 0.3767, 0.627, 0.0382], ["Si", 0.6103, 0.3689, 0.0464], ["Si", 0.8775, 0.1241, 0.0456], ["Si", 0.6303, 0.8716, 0.0452], ["Si", 0.8763, 0.6242, 0.0448], ["Si", 0.0123, 0.2211, 0.9979], ["Si", 0.2266, 0.019, 0.0006], ["Si", 0.9776, 0.7644, 0.9989], ["Si", 0.2638, 0.4739, 0.0003], ["Si", 0.4722, 0.2686, 0.9977], ["Si", 0.7749, 0.9791, 0.0045], ["Si", 0.5397, 0.7297, 0.9982], ["Si", 0.7249, 0.511, 0.0097], ["O", 0.6102, 0.1052, 0.5631], ["Ti", 0.0587, 0.712, 0.7279], ["Ti", 0.818, 0.7713, 0.6624], ["Ti", 0.9491, 0.807, 0.9017], ["O", 0.0947, 0.8843, 0.7435], ["O", 0.9442, 0.2536, 0.9543], ["O", 0.2239, 0.6654, 0.8859], ["O", 0.7287, 0.5089, 0.5428], ["Ti", 0.8658, 0.3734, 0.7983], ["Ti", 0.3223, 0.0886, 0.5123], ["O", 0.2631, 0.7573, 0.4889], ["O", 0.9909, 0.0533, 0.777], ["O", 0.6317, 0.1351, 0.446], ["O", 0.8518, 0.6844, 0.6162], ["O", 0.711, 0.0382, 0.9628], ["Ti", 0.7627, 0.2007, 0.5626], ["O", 0.4291, 0.2193, 0.654], ["O", 0.4839, 0.334, 0.5774], ["O", 0.0748, 0.9218, 0.9084], ["O", 0.9587, 0.486, 0.4828], ["O", 0.9005, 0.2562, 0.5344], ["O", 0.5259, 0.2092, 0.9542], ["O", 0.8098, 0.9609, 0.5506], ["O", 0.9173, 0.4196, 0.7428], ["O", 0.3568, 0.7866, 0.5747], ["O", 0.8874, 0.1666, 0.7009], ["Ti", 0.5717, 0.4287, 0.5352], ["O", 0.2927, 0.4303, 0.7373], ["O", 0.6985, 0.6923, 0.8554], ["Ta", 0.2294, 0.9944, 0.8976], ["O", 0.3421, 0.8949, 0.8717], ["O", 0.9817, 0.2789, 0.8279], ["Ti", 0.6765, 0.9594, 0.5876], ["O", 0.9239, 0.658, 0.6998], ["Ti", 0.3273, 0.3015, 0.8715], ["O", 0.1165, 0.1223, 0.44], ["Ti", 0.8305, 0.3583, 0.925], ["O", 0.4867, 0.6871, 0.8786], ["O", 0.0302, 0.7931, 0.5248], ["O", 0.8828, 0.8808, 0.9912], ["O", 0.5966, 0.9746, 0.886], ["O", 0.2773, 0.5936, 0.6203], ["O", 0.5578, 0.0887, 0.7879], ["O", 0.5038, 0.4507, 0.4821], ["O", 0.3677, 0.3724, 0.9853], ["O", 0.1213, 0.1207, 0.9881], ["Ti", 0.5222, 0.8923, 0.6637], ["Ti", 0.8037, 0.521, 0.6025], ["O", 0.7888, 0.775, 0.4782], ["O", 0.9184, 0.8635, 0.8434], ["O", 0.1887, 0.8037, 0.8169], ["Ti", 0.633, 0.119, 0.9204], ["O", 0.9422, 0.982, 0.4712], ["O", 0.2229, 0.3667, 0.5945], ["O", 0.3505, 0.1196, 0.5677], ["O", 0.5455, 0.4579, 0.812], ["Ta", 0.6188, 0.81, 0.8979], ["O", 0.788, 0.1003, 0.6159], ["Ti", 0.1906, 0.8239, 0.5386], ["O", 0.5637, 0.8933, 0.7211], ["O", 0.8426, 0.4593, 0.6587], ["O", 0.6293, 0.6218, 0.4462], ["O", 0.7269, 0.2882, 0.8001], ["Ti", 0.6347, 0.7384, 0.7562], ["Ti", 0.0624, 0.3878, 0.6151], ["O", 0.7452, 0.603, 0.7688], ["O", 0.9544, 0.4755, 0.581], ["Ti", 0.3592, 0.4548, 0.6043], ["Ta", 0.9813, 0.0345, 0.7153], ["Ti", 0.3176, 0.7282, 0.8461], ["Ta", 0.5554, 0.5205, 0.8684], ["O", 0.6631, 0.2317, 0.6793], ["O", 0.1432, 0.8134, 0.5986], ["O", 0.183, 0.5267, 0.9611], ["Ta", 0.1269, 0.4155, 0.7275], ["O", 0.7457, 0.2178, 0.9012], ["O", 0.4555, 0.5537, 0.5613], ["O", 0.4796, 0.241, 0.8504], ["O", 0.6457, 0.4596, 0.7018], ["O", 0.1397, 0.0361, 0.8381], ["Ta", 0.1047, 0.1836, 0.8055], ["O", 0.7819, 0.8161, 0.9169], ["O", 0.5038, 0.8067, 0.7949], ["O", 0.286, 0.2272, 0.481], ["O", 0.1999, 0.9816, 0.5216], ["O", 0.9048, 0.9028, 0.6881], ["O", 0.9751, 0.7381, 0.7812], ["Ta", 0.8413, 0.688, 0.8183], ["Ti", 0.0535, 0.889, 0.806], ["Ti", 0.8399, 0.3912, 0.5087], ["O", 0.2742, 0.1652, 0.8997], ["O", 0.9527, 0.458, 0.9095], ["O", 0.5375, 0.797, 0.9518], ["Ti", 0.8069, 0.5223, 0.7116], ["O", 0.1318, 0.0518, 0.6872], ["O", 0.1075, 0.2492, 0.7486], ["Ti", 0.5616, 0.2535, 0.7999], ["O", 0.4764, 0.7315, 0.6456], ["O", 0.1862, 0.7577, 0.6878], ["O", 0.6314, 0.5807, 0.6191], ["O", 0.8683, 0.512, 0.8265], ["Ti", 0.4736, 0.1686, 0.6003], ["O", 0.6918, 0.8725, 0.6421], ["O", 0.1077, 0.4386, 0.6707], ["O", 0.9827, 0.2559, 0.6286], ["O", 0.6068, 0.8173, 0.5644], ["O", 0.3271, 0.9804, 0.7495], ["O", 0.4466, 0.4536, 0.6587], ["O", 0.4914, 0.6173, 0.7343], ["O", 0.444, 0.0143, 0.4802], ["O", 0.3437, 0.9098, 0.6619], ["Ti", 0.8147, 0.2306, 0.6498], ["O", 0.9791, 0.6658, 0.8721], ["Ti", 0.559, 0.5796, 0.6715], ["O", 0.0099, 0.7114, 0.9517], ["Ti", 0.5266, 0.3119, 0.6903], ["O", 0.346, 0.5945, 0.8086], ["O", 0.6727, 0.2975, 0.5227], ["O", 0.4914, 0.3152, 0.7491], ["Ti", 0.891, 0.8717, 0.5096], ["O", 0.4262, 0.4369, 0.8924], ["O", 0.7821, 0.4213, 0.9747], ["O", 0.2498, 0.2658, 0.8195], ["O", 0.5302, 0.0147, 0.6262], ["O", 0.1192, 0.6205, 0.4439], ["Ta", 0.1048, 0.544, 0.9068], ["Ti", 0.4223, 0.5048, 0.7687], ["O", 0.6876, 0.4588, 0.8965], ["Ti", 0.4817, 0.9527, 0.7698], ["O", 0.8029, 0.3265, 0.4564], ["Ti", 0.5021, 0.7049, 0.5842], ["O", 0.6958, 0.69, 0.6959], ["O", 0.7463, 0.8213, 0.7838], ["O", 0.1866, 0.4168, 0.8822], ["O", 0.1109, 0.5722, 0.752], ["Ti", 0.2644, 0.76, 0.6294], ["O", 0.2822, 0.9697, 0.9557], ["Ti", 0.2331, 0.927, 0.7057], ["O", 0.7498, 0.3263, 0.6015], ["O", 0.6325, 0.6139, 0.9891]]}, "structure_after_r2scan": {"lattice_angstrom": [[10.88, 0.0, 0.0], [0.0, 10.88, 0.0], [0.0, 0.0, 31.473]], "sites_fractional": [["Si", 0.0175, 0.0255, 0.424], ["Si", 0.231, 0.2239, 0.4306], ["Si", 0.0191, 0.5239, 0.433], ["Si", 0.2307, 0.7283, 0.437], ["Si", 0.5238, 0.0397, 0.4334], ["Si", 0.732, 0.2351, 0.4216], ["Si", 0.5344, 0.5149, 0.4345], ["Si", 0.7331, 0.7297, 0.4318], ["Si", 0.1265, 0.3779, 0.392], ["Si", 0.3777, 0.1278, 0.3872], ["Si", 0.1309, 0.8718, 0.3904], ["Si", 0.3787, 0.6231, 0.3951], ["Si", 0.6196, 0.378, 0.3846], ["Si", 0.8744, 0.1252, 0.3824], ["Si", 0.6221, 0.879, 0.3935], ["Si", 0.8757, 0.6253, 0.3891], ["Si", 0.0041, 0.256, 0.345], ["Si", 0.2521, 0.9978, 0.3457], ["Si", 0.0013, 0.7514, 0.3461], ["Si", 0.2538, 0.5011, 0.348], ["Si", 0.4968, 0.2517, 0.3434], ["Si", 0.7458, 0.9943, 0.345], ["Si", 0.4987, 0.751, 0.3485], ["Si", 0.7525, 0.5014, 0.3447], ["Si", 0.125, 0.125, 0.3025], ["Si", 0.375, 0.375, 0.3025], ["Si", 0.125, 0.625, 0.3025], ["Si", 0.375, 0.875, 0.3025], ["Si", 0.625, 0.125, 0.3025], ["Si", 0.875, 0.375, 0.3025], ["Si", 0.625, 0.625, 0.3025], ["Si", 0.875, 0.875, 0.3025], ["Si", 0.0, 0.0, 0.2593], ["Si", 0.25, 0.25, 0.2593], ["Si", 0.0, 0.5, 0.2593], ["Si", 0.25, 0.75, 0.2593], ["Si", 0.5, 0.0, 0.2593], ["Si", 0.75, 0.25, 0.2593], ["Si", 0.5, 0.5, 0.2593], ["Si", 0.75, 0.75, 0.2593], ["Si", 0.125, 0.375, 0.216], ["Si", 0.375, 0.125, 0.216], ["Si", 0.125, 0.875, 0.216], ["Si", 0.375, 0.625, 0.216], ["Si", 0.625, 0.375, 0.216], ["Si", 0.875, 0.125, 0.216], ["Si", 0.625, 0.875, 0.216], ["Si", 0.875, 0.625, 0.216], ["Si", 0.0, 0.25, 0.1728], ["Si", 0.25, 0.0, 0.1728], ["Si", 0.0, 0.75, 0.1728], ["Si", 0.25, 0.5, 0.1728], ["Si", 0.5, 0.25, 0.1728], ["Si", 0.75, 0.0, 0.1728], ["Si", 0.5, 0.75, 0.1728], ["Si", 0.75, 0.5, 0.1728], ["Si", 0.125, 0.125, 0.1296], ["Si", 0.375, 0.375, 0.1296], ["Si", 0.125, 0.625, 0.1296], ["Si", 0.375, 0.875, 0.1296], ["Si", 0.625, 0.125, 0.1296], ["Si", 0.875, 0.375, 0.1296], ["Si", 0.625, 0.625, 0.1296], ["Si", 0.875, 0.875, 0.1296], ["Si", 0.003, 0.9972, 0.0871], ["Si", 0.2494, 0.249, 0.0867], ["Si", 0.0018, 0.4982, 0.086], ["Si", 0.2528, 0.7489, 0.0844], ["Si", 0.4992, 0.001, 0.0855], ["Si", 0.7471, 0.251, 0.0867], ["Si", 0.4939, 0.5043, 0.0861], ["Si", 0.7529, 0.7478, 0.0878], ["Si", 0.1221, 0.3693, 0.0427], ["Si", 0.3733, 0.1267, 0.0419], ["Si", 0.1264, 0.8725, 0.0416], ["Si", 0.3762, 0.629, 0.0375], ["Si", 0.6119, 0.3699, 0.0451], ["Si", 0.878, 0.1267, 0.0463], ["Si", 0.63, 0.874, 0.0452], ["Si", 0.8766, 0.6235, 0.0435], ["Si", 0.0127, 0.2249, 0.9994], ["Si", 0.2249, 0.0253, 0.0009], ["Si", 0.9791, 0.7678, 1.0], ["Si", 0.2642, 0.4744, 0.0006], ["Si", 0.4709, 0.2721, 0.9973], ["Si", 0.7783, 0.98, 0.0061], ["Si", 0.5396, 0.7333, 0.9986], ["Si", 0.7231, 0.514, 0.0081], ["O", 0.626, 0.1104, 0.5615], ["Ti", 0.0673, 0.7224, 0.725], ["Ti", 0.8398, 0.7649, 0.659], ["Ti", 0.9562, 0.8151, 0.9035], ["O", 0.1265, 0.8884, 0.7441], ["O", 0.942, 0.2625, 0.9562], ["O", 0.2325, 0.6794, 0.8921], ["O", 0.7551, 0.5057, 0.5407], ["Ti", 0.8687, 0.3895, 0.7978], ["Ti", 0.329, 0.0937, 0.5092], ["O", 0.2681, 0.766, 0.4856], ["O", 0.9968, 0.053, 0.7738], ["O", 0.6366, 0.1367, 0.4444], ["O", 0.8678, 0.6765, 0.6137], ["O", 0.7179, 0.0425, 0.9639], ["Ti", 0.7886, 0.1887, 0.5568], ["O", 0.4447, 0.2187, 0.6496], ["O", 0.5047, 0.3386, 0.5751], ["O", 0.0736, 0.9378, 0.9082], ["O", 0.973, 0.4825, 0.4802], ["O", 0.9198, 0.2449, 0.5263], ["O", 0.5255, 0.2118, 0.9535], ["O", 0.8185, 0.9829, 0.5447], ["O", 0.9361, 0.4246, 0.7433], ["O", 0.36, 0.8056, 0.5694], ["O", 0.907, 0.1562, 0.6953], ["Ti", 0.5931, 0.4279, 0.5329], ["O", 0.3107, 0.4309, 0.7419], ["O", 0.7062, 0.704, 0.8527], ["Ta", 0.2307, 0.0095, 0.8981], ["O", 0.3457, 0.9109, 0.8725], ["O", 0.9735, 0.2811, 0.8257], ["Ti", 0.6936, 0.963, 0.5855], ["O", 0.9402, 0.6487, 0.696], ["Ti", 0.3256, 0.317, 0.868], ["O", 0.1201, 0.1253, 0.4389], ["Ti", 0.8349, 0.3597, 0.9238], ["O", 0.4934, 0.6992, 0.8764], ["O", 0.0321, 0.7997, 0.5216], ["O", 0.8841, 0.8826, 0.9902], ["O", 0.599, 0.9819, 0.8869], ["O", 0.2988, 0.6025, 0.6147], ["O", 0.59, 0.0786, 0.7921], ["O", 0.5184, 0.4482, 0.4814], ["O", 0.3671, 0.3748, 0.983], ["O", 0.1198, 0.1252, 0.9861], ["Ti", 0.544, 0.8862, 0.6595], ["Ti", 0.8254, 0.5079, 0.5978], ["O", 0.7918, 0.7785, 0.4766], ["O", 0.9236, 0.8662, 0.8421], ["O", 0.1869, 0.8121, 0.8224], ["Ti", 0.6383, 0.122, 0.9226], ["O", 0.9445, 0.9841, 0.4668], ["O", 0.2506, 0.3675, 0.5923], ["O", 0.366, 0.1242, 0.5643], ["O", 0.5426, 0.4813, 0.8037], ["Ta", 0.6235, 0.8179, 0.8985], ["O", 0.8107, 0.0995, 0.6119], ["Ti", 0.1928, 0.8314, 0.534], ["O", 0.5913, 0.8963, 0.7159], ["O", 0.8642, 0.4372, 0.6594], ["O", 0.6342, 0.6233, 0.4455], ["O", 0.7258, 0.312, 0.797], ["Ti", 0.6546, 0.7349, 0.7512], ["Ti", 0.093, 0.3827, 0.6154], ["O", 0.7587, 0.605, 0.7674], ["O", 0.9876, 0.474, 0.5837], ["Ti", 0.3828, 0.4595, 0.6018], ["Ta", 0.0045, 0.0308, 0.7127], ["Ti", 0.3196, 0.7437, 0.852], ["Ta", 0.5605, 0.5325, 0.8619], ["O", 0.6839, 0.2365, 0.6702], ["O", 0.146, 0.8125, 0.5951], ["O", 0.1798, 0.5255, 0.9615], ["Ta", 0.1441, 0.4192, 0.7288], ["O", 0.7461, 0.2225, 0.9004], ["O", 0.4834, 0.5615, 0.5597], ["O", 0.4664, 0.2572, 0.8391], ["O", 0.6576, 0.4564, 0.7029], ["O", 0.1411, 0.0462, 0.8371], ["Ta", 0.1011, 0.1898, 0.804], ["O", 0.7875, 0.8218, 0.916], ["O", 0.5253, 0.8067, 0.7892], ["O", 0.2918, 0.2322, 0.4788], ["O", 0.2027, 0.9895, 0.519], ["O", 0.9391, 0.8874, 0.6884], ["O", 0.9828, 0.7501, 0.7774], ["Ta", 0.8503, 0.7009, 0.8171], ["Ti", 0.0593, 0.8961, 0.8058], ["Ti", 0.8557, 0.3836, 0.5032], ["O", 0.2765, 0.1793, 0.8973], ["O", 0.9573, 0.4622, 0.9083], ["O", 0.5408, 0.8023, 0.9515], ["Ti", 0.8248, 0.5145, 0.7076], ["O", 0.1572, 0.0499, 0.6853], ["O", 0.1166, 0.25, 0.7464], ["Ti", 0.5699, 0.2437, 0.7946], ["O", 0.5134, 0.7272, 0.6363], ["O", 0.1927, 0.7642, 0.6833], ["O", 0.666, 0.5422, 0.6218], ["O", 0.8874, 0.5283, 0.8256], ["Ti", 0.4906, 0.1696, 0.5965], ["O", 0.7184, 0.8733, 0.6386], ["O", 0.1371, 0.4324, 0.6718], ["O", 0.0129, 0.2487, 0.6247], ["O", 0.6224, 0.8255, 0.5603], ["O", 0.358, 0.9834, 0.7462], ["O", 0.4577, 0.4541, 0.657], ["O", 0.5, 0.6335, 0.7277], ["O", 0.4493, 0.0159, 0.4784], ["O", 0.3659, 0.8952, 0.6595], ["Ti", 0.8408, 0.2327, 0.645], ["O", 0.9921, 0.6764, 0.8729], ["Ti", 0.5789, 0.5732, 0.6683], ["O", 0.0144, 0.7181, 0.9518], ["Ti", 0.5453, 0.3067, 0.6862], ["O", 0.3443, 0.6268, 0.8076], ["O", 0.6924, 0.2954, 0.5203], ["O", 0.5087, 0.2715, 0.7411], ["Ti", 0.8942, 0.8788, 0.5057], ["O", 0.4327, 0.4475, 0.8864], ["O", 0.7693, 0.4334, 0.9682], ["O", 0.2362, 0.2835, 0.8183], ["O", 0.5465, 0.0108, 0.6228], ["O", 0.1224, 0.6274, 0.4429], ["Ta", 0.1054, 0.5535, 0.9077], ["Ti", 0.4202, 0.5421, 0.7677], ["O", 0.6925, 0.4636, 0.8862], ["Ti", 0.5132, 0.9531, 0.7658], ["O", 0.8097, 0.3294, 0.4514], ["Ti", 0.5005, 0.7235, 0.5758], ["O", 0.7161, 0.6838, 0.6917], ["O", 0.76, 0.8268, 0.7791], ["O", 0.1912, 0.435, 0.8791], ["O", 0.1294, 0.5846, 0.7476], ["Ti", 0.2664, 0.764, 0.6264], ["O", 0.2828, 0.98, 0.9552], ["Ti", 0.2578, 0.9273, 0.7047], ["O", 0.7876, 0.3224, 0.5947], ["O", 0.6313, 0.6182, 0.9881]]}, "definitions": "The barrier for holes is the channel's valence edge less the insulator's, and that for electrons is the insulator's conduction edge less the channel's. By our own rule, the glass's valence edge passes over one filled level for every 20 anions, which in oxides usually puts it 0.2 to 0.7 eV under the highest, and with nitrogen can put it further. Its conduction edge passes over up to as many empty levels that are spread over fewer than ten atoms.", "run_times": ["r²SCAN and HSE06 on the channel's crystal in our DFT code (8 atoms): 26 s on 16 vCPUs (Intel Xeon).", "melt, quench and vibrations of the glass with PET-MAD, 6 runs (93 atoms): 1,829 to 2,070 s each on 4 vCPUs (AMD EPYC).", "r²SCAN relaxation of the glass in our DFT code, 6 runs (93 atoms): 192 to 493 s each on 16 vCPUs (AMD EPYC, Intel Xeon).", "levels of the glass in our DFT code, once with HSE06 and twice with dielectric-dependent PBE0, 6 runs (93 atoms): 245 to 669 s each on 16 vCPUs (AMD EPYC, Intel Xeon).", "melt and quench of the insulator on the channel with PET-MAD, 10 runs (228 atoms): 620 to 2,081 s each on 16 vCPUs (AMD EPYC, Intel Xeon).", "r²SCAN relaxation of the stack in our DFT code, 10 runs (228 atoms): 152 to 495 s each on 16 vCPUs (AMD EPYC, Intel Xeon)."]}